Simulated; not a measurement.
{"formula": "CrRh6Ga", "space_group": "P4/mmm", "property": "plasma frequency and Fermi velocity", "method": {"name": "r²SCAN", "program": "The DFT code and BoltzTraP2 26.3.1", "known_error": "In our tests on 28 metals, its plasma frequencies missed the measured ones by 13% in the median and were mostly too high, most of all in the magnets Fe and FeSn, at 1.7 and 2.6 times the measured."}, "notes": ["BoltzTraP2 interpolated the bands from 1586 irreducible k-points. The sums over the Fermi surface are at 300 K, without spin–orbit coupling. The plasma frequency is Drude's, unscreened. All electrons are taken to have one mean free path λ, which isn't calculated. Correlations that make electrons heavier are left out.", "These are the figures of the magnetic order that is given, and can change much with that order.", "The remaining notes are on the crystal's structure and ground state.", "r²SCAN puts the magnetic metals Cr, Fe and Co too low in energy beside many of their compounds, so one that has been made can seem unstable, most of all where that element is among its competing phases.", "r²SCAN can give a metal moments that are too large, or that the real one lacks, and can choose the wrong order."], "values": {"plasma_frequency_eV": 4.47, "rms_fermi_velocity_1e5_m_per_s": 3.53, "resistivity_times_mean_free_path_1e-16_ohm_m2": 9.76, "lowest_plasma_frequency_eV": 3.24, "highest_plasma_frequency_eV": 4.97, "resistivity_times_mean_free_path_along_best_axis_1e-16_ohm_m2": 7.91, "resistivity_times_mean_free_path_along_worst_axis_1e-16_ohm_m2": 18.4}, "structure": {"cell": {"a": 3.789, "c": 7.581}, "sites": [["Cr", "1a", 0, 0, 0], ["Rh", "1c", 0.5, 0.5, 0], ["Rh", "1d", 0.5, 0.5, 0.5], ["Rh", "4i", 0, 0.5, 0.2444], ["Ga", "1b", 0, 0, 0.5]], "relaxed_in": "r²SCAN", "starting_structure": "a calculated one from the Alexandria database"}, "ground_state": {"method": "r²SCAN", "program": "dft", "energy_above_hull_meV_per_atom": 24, "magnetic_order": "antiferromagnetic"}, "notes_on_the_results": {"notes": ["The plasma frequency is 4.97 eV in the ab plane and 3.24 along c, with a root mean square of 4.47. On their own k-mesh, these sums have 0.83 states per eV and atom at the Fermi level.", "The resistivity times λ is 7.91 × 10⁻¹⁶ Ω m² in the ab plane and 18.4 along c, with a harmonic mean of 9.76."]}, "run_times": {"this_property": ["r²SCAN single point with band energies, 14 runs (16 atoms, 392 k-points, spin-polarised): from 25 s (bands at 45 k-points) to 86 s (bands at 320 k-points) on 16 vCPUs (AMD EPYC), summing to 13 min.", "BoltzTraP2, band interpolation and Boltzmann transport, 5 runs (16 atoms, 36 bands): from 6 s (45 irreducible k-points) to 37 s (1,586 irreducible k-points) on 4 vCPUs (AMD EPYC), summing to 76 s.", "Together these used 3.6 vCPU-hours."]}}